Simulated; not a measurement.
{"formula": "Cs3KW2S8", "space_group": "P-3m1", "property": "refractive index and optical absorption", "method": {"name": "r²SCAN+rVV10 by independent particles, moved to HSE06's gap, without excitons, local fields, phonons or spin–orbit coupling", "program": "dft", "known_error": "In our tests on 54 crystals with direct gaps over 1.2 eV, it missed the refractive index measured below the gap by 3% on average, while Abbe numbers were about a quarter too high, and absorption near the edge was often only half the measured."}, "notes": ["If p, d or f levels of W form a band edge, spin–orbit coupling mixes them, which can brighten a weak or forbidden transition, though not one that parity forbids.", "The onsets share the error of HSE06's gap. In our tests on 150 semiconductors to which it gave 1 to 4 eV, HSE06 missed the measured gap by 0.3 eV on average, and was up to about 1 eV too narrow in ionic ones.", "The remaining notes are on the crystal's structure and ground state.", "The gap in r²SCAN+rVV10 is typically 20 to 30% too narrow, by our tests."], "structure": {"cell": {"a": 7.376, "c": 9.871}, "sites": [["Cs", "1a", 0, 0, 0], ["Cs", "2d", "1/3", "2/3", 0.3583], ["K", "1b", 0, 0, 0.5], ["W", "2d", "1/3", "2/3", 0.7874], ["S", "2d", "1/3", "2/3", 1.0066], ["S", "6i", 0.1722, 0.8278, 0.7096]], "relaxed_in": "r²SCAN+rVV10", "starting_structure": "a calculated one from the Alexandria database"}, "values": {"refractive_index_at_long_wavelengths": 2.13, "electronic_permittivity": 4.52, "refractive_index_at_589_nm": 2.29, "refractive_index_at_589_nm_by_polarisation": {"across c": 2.27, "along c": 2.32}, "birefringence_at_long_wavelengths": 0.043, "birefringence_at_589_nm": 0.043, "abbe_number": 7.7, "onset_of_direct_absorption_at_1_per_μm_eV": 3.2, "onset_above_band_gap_eV": 0.18, "onset_of_direct_absorption_at_10_per_μm_eV": 3.26, "direct_absorption_at_589_nm_per_μm": 0, "efficiency_of_an_ideal_solar_cell_0.5_μm_thick_by_direct_absorption_percent": 2.8}, "ground_state": {"method": "r²SCAN+rVV10", "program": "dft", "energy_above_hull_meV_per_atom": 43, "magnetic_order": "none"}, "notes_on_the_results": {"notes": ["Every transition is moved up by 0.61 eV, which makes the least direct gap 3.04 eV, as in HSE06. That is also its band gap, to within 0.02 eV.", "The transition across r²SCAN+rVV10's least direct gap, at M, is forbidden or nearly so: its Kane energy 2|p|²/m is under 0.01 eV. The first transition at that point whose mean Kane energy is 1 eV or more lies 1.48 eV higher.", "The polarisations' onsets lie close together: their spread, from where one reaches 1 per μm to where all do, is 0.02 eV.", "Up to 10 eV, the mean ε₂, smoothed by 0.1 eV, has peaks of 7.3 at 3.4 eV, 7.6 at 4.8 eV, 3.3 at 6.0 eV and 6.1 at 7.4 eV.", "Sunlight (AM1.5G) offers 1.8 mA/cm² above the band gap of 3.02 eV, of which a film 500 nm thick on a mirror, with no reflection at its front, absorbs 1.1. With only the radiative loss of a perfect absorber with that gap, a film's efficiency would be 2.8%."]}, "run_times": {"this_property": ["HSE06 single point with band energies (14 atoms, 18 k-points, bands at 3 k-points): 31 s on 16 vCPUs (Intel Xeon).", "r²SCAN+rVV10 single point with independent-particle optics (14 atoms, 36 k-points, 146 bands, k·p interpolation between the k-points): 66 s on 4 vCPUs (Intel Xeon).", "r²SCAN+rVV10 single point with independent-particle optics (14 atoms, 36 k-points, 1 k-point for the optics, 38 empty bands): 40 s on 4 vCPUs (Intel Xeon).", "Together these used 15 vCPU-minutes."]}}